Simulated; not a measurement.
{"formula": "Cu2GaAlSe4", "space_group": "I-4", "property": "band gap under pressure", "method": {"name": "r²SCAN, from cells of slightly less and more volume with the shape and atoms relaxed, at 0 K", "program": "dft", "known_error": "In our tests of r²SCAN on nine mostly stiff crystals without moments, the gap's dE/d ln V was on average 1.0 eV from the measured one and its dE/dP 7 meV per GPa, though a soft crystal's error per GPa can be many times that."}, "notes": ["The remaining notes are on the crystal's structure and ground state.", "r²SCAN puts Cu's and Ag's filled d levels too high, so such a compound's gap is typically 0.6 to 1.1 eV too narrow, and can close."], "structure": {"cell": {"a": 5.603, "c": 11.067}, "sites": [["Cu", "2a", 0, 0, 0], ["Cu", "2c", 0, 0.5, 0.25], ["Ga", "2b", 0, 0, 0.5], ["Al", "2d", 0, 0.5, 0.75], ["Se", "8g", 0.2483, 0.2494, 0.8741]], "relaxed_in": "r²SCAN", "starting_structure": "a calculated one from the Materials Project"}, "values": {"gap_slope_with_pressure_meV_per_GPa": 68.5, "gap_slope_with_log_volume_eV": -4.86, "least_direct_gap_slope_with_log_volume_eV": -4.86, "hydrostatic_bulk_modulus_GPa": 71.0}, "ground_state": {"method": "r²SCAN", "program": "dft", "energy_above_hull_meV_per_atom": 1, "band_gap_eV": 0.99, "magnetic_order": "none"}, "notes_on_the_results": {"notes": ["With 2% less and more volume (steps of 0.02 in ln V), and the shape and atoms relaxed, the pressure changes by +1.49 and −1.35 GPa, which is a bulk modulus of 71.0 GPa. Each 1% of volume changes a by 0.34% and c by 0.31%.", "The r²SCAN gap changes by +98 meV when squeezed and by −96 meV when stretched, so dE/d ln V is −4.86 eV and dE/dP is 68.5 meV per GPa.", "The gap stays direct, so the least direct gap has nearly the same slope."]}, "run_times": {"this_property": ["r²SCAN relaxation in a fixed cell, 5 runs (8 atoms, 245 k-points): from 7 s (1 step) to 23 s (3 steps) on 16 vCPUs (AMD EPYC), summing to 55 s.", "r²SCAN single point with band energies, 3 runs (8 atoms): from 9 s (4×4×4 k-mesh, bands at 24 k-points) to 14 s (128 k-points, bands at 44 k-points) on 4 vCPUs (AMD EPYC), summing to 37 s.", "Together these used 17 vCPU-minutes."]}}